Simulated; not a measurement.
{"property": "capture of carriers at a defect's level", "host": "Hf₀.₅Zr₀.₅O₂ in hafnia's polar orthorhombic form, with Hf and Zr in alternate (001) planes", "formula": "HfZrO4", "space_group": "Pc", "defect": "Ta on a site of Hf next to an interstitial H", "symbol": "Ta_Hf–H_i", "level": "(+2/+1)", "series": ["Capture at the levels of Ta_Hf–H_i in Hf₀.₅Zr₀.₅O₂ in hafnia's polar orthorhombic form, with Hf and Zr in alternate (001) planes", "Capture at the (+2/+1) level of Ta_Hf in Hf₀.₅Zr₀.₅O₂ in hafnia's polar orthorhombic form, with Hf and Zr in alternate (001) planes, alone and with a neighbouring defect", "Capture at the (+2/+1) level of H_i in Hf₀.₅Zr₀.₅O₂ in hafnia's polar orthorhombic form, with Hf and Zr in alternate (001) planes, alone and with a neighbouring defect"], "method": "Every value is calculated by DFT, and not measured, in our plane-wave PAW DFT code. Each is under its method's name: the screened hybrid HSE06; DD-r²SCAN, which is r²SCAN with a share of 1/ε∞ = 0.205 of unscreened exact exchange; the middle-range hybrid HISS; or plain r²SCAN, whose gap is too narrow. The cell has 144 sites, on r²SCAN's lattice, with one mean-value k-point and smooth cutoffs centred on 510 eV (HSE06 and HISS) and 540 eV (DD-r²SCAN and r²SCAN). Each charge's start came from a search of many sites, shapes and spins in r²SCAN and HSE06, on an earlier build. HSE06 relaxed those starts. To find two states that a downhill path joins, one charge's structure is then given the other charge and relaxed. Each method relaxed both states at those spins, and followed each along the line through the minima, with closed shells kept unpolarised. Lower electronic states were searched for at both minima's structures, and not at the other points. The points take a looser SCF tolerance than the default, which moved a test's energy by under 0.2 meV. Where the carrier leaves its orbital on the defect, the difference of the two curves is extended as a straight line. Levels have Kumagai and Oba's correction (Phys. Rev. B 89, 195205), and count from that method's own band edges. The ions beyond the cell are added, as a second vibration that a point charge displaces, to the relaxation energies, Huang–Rhys factors, light, barriers and cross-sections. Cross-sections follow Alkauskas, Yan and Van de Walle (Phys. Rev. B 90, 075202), on each method's anharmonic curves. All take HSE06's electron–phonon coupling with the bands within 26 meV of the edge, uncorrected for the cell's charge, and a point charge's Sommerfeld factor at HSE06's harmonic mean mass. That analysis is by our own code. There is no spin–orbit coupling, dispersion term, vibrational entropy or narrowing of the gap by vibrations.", "lab_check": {"result": "This kind missed most of the marks that were set before it was compared with measurements. Only its levels passed. The figures are HSE06's, mostly for Si, Ge and GaN, and no gate oxide or silicon nitride was checked.", "levels": "Passed in HSE06 and DD-r²SCAN, and missed in the other two. 55 of 57 were found, and missed by 0.13 eV on average (10% of the gap), and by up to 0.67. DD-r²SCAN's missed by 0.13, HISS's by 0.18 and r²SCAN's by 0.28. Differences within a host missed by 0.14 eV, which is 90% of their mean size, though those over 0.2 eV had the right sign in 93% of pairs. The only three in oxides (Ga₂O₃ and ZnO) were all about 0.4 eV too shallow (34 to 71% of their depth). HSE06's gaps of GaN and AlN are 8% too narrow, and the other hybrids' 5 to 16% too wide. Oxides' gaps may be further off.", "relaxation_energies": "Missed. 20 were too large by 0.17 eV on average (53% of the measured mean), as an offset and not a factor, and the other hybrids' were larger still. In GaN about 0.07 eV of that comes from how the measured ones are defined. Changes within a host were good to 28%, and those over 0.1 eV had the right sign in 96% of pairs. Ten phonon energies were 37% too low, largely as they leave out the ions beyond the cell.", "light": "Missed. All 16 energies were too low, by 0.45 eV on average (17%; DD-r²SCAN's missed by 12% and HISS's by 11%) and by up to 1.3 in ZnO, though changes over 0.2 eV within a host all had the right sign. Ten widths in GaN were within 11% on average, but their order was unreliable.", "cross_sections": "Missed badly. 30 of 44 got a value. The 16 that release under three times their relaxation energy were off by a median factor of 10, and by up to 10⁵. The other 14 were off by a median factor of about 6,000, and by up to 10¹⁰ or more, nearly all too low, as were all 7 at attractive centres.", "barriers": "Missed. The cross-sections' own had a value for only 11, which missed by 0.02 eV on average, or as much as their size. Of the 16 classical barriers on the curves, 8 were under 0.1 eV, and the rest were 0.12 to 2.3 eV. So a high barrier or a small cross-section here doesn't show that the real capture is slow."}, "known_error": "A random sample, of 69 levels of 25 defects, was repeated in HSE06 in a cell about twice as large, at one k-point. In gaps over 2 eV the levels moved by 0.3% of the gap on average, the relaxation energies by 1.5% of their mean and the barriers by 5% of theirs. In narrower gaps those were 1.3%, 7% and 27%, the last mostly in a few cases. Cross-sections typically moved under twofold, but at worst by over 10⁵ (in Ge). By the later, fuller set of those repeats, about one in nine distances between the minima, and one in seven Huang–Rhys factors, moved by 10% or more. Searching 26 crossings in all coordinates changed their barriers by about 20% of their mean, and lowered 5 by over 0.1 eV. In a small cell, VASP's HSE06 repeated 172 sums of the two relaxation energies to 0.3% of their mean in the wider gaps, and to 0.5% in the narrower. In one more it ended in another electronic state, and was 55% higher. A barrier that rests on an extended curve is rough. Searching 61 defects again, with three times the random moves, found a lower state at 7 of their 183 stable charges (4%).", "definitions": "Q is the mass-weighted distance along the straight line from the higher charge's minimum (x = 0) to the lower's (x = 1). A charge's relaxation energy is its energy at the other's structure above its own minimum. Its phonon energy is from the cell's curvature along Q about that minimum, and its Huang–Rhys factor counts the phonons in its relaxation. A barrier on the curves is the least classical energy at which the two states meet, with the carrier at its band's edge. Tunnelling or a crossing off the line can make a real activation energy far lower, and a repulsive centre's field adds to it. Marcus's is (released − λ)²/4λ, for the mean relaxation energy λ, where the two are within twofold. A capture is inverted if it releases more than the final charge's relaxation energy. Light's energies are vertical ones, between the level and that band's edge. They're given where they lie in the gap and both charges keep the carrier on the defect, and don't show that it glows. A width is at half height, for a Gaussian. It takes one vibration along the line for all those in the cell, and so is narrower than they would give wherever soft and stiff ones both take part. A cross-section is for direct capture by many phonons alone, into one final structure, and is the coefficient over √(3kT/m), with the density-of-states mass. It leaves out capture through excited or hydrogen-like states, other vibrations, Auger capture and light, so a real one can be far larger. The carrier is taken to be in its band, though many oxides trap holes by themselves. A host's atom between the sites, with an empty site beside it, has sometimes just swung aside by about 1 Å, with its bonds whole. A small v is a vacancy.", "notes_with_values_in_HSE06_unless_they_name_another_method": ["In this host HSE06 traps a hole with no defect, about 0.35 eV from its band's edge. So a defect binds one only by as much as its level is deeper than that.", "Some of these results are doubtful; see the notes after them."], "band_gap_eV": {"HSE06": 5.62, "DD-r²SCAN": 6.33, "HISS": 6.49, "r²SCAN": 4.47}, "level_above_valence_band_eV": {"HSE06": 4.46, "DD-r²SCAN": 4.79, "HISS": 4.97, "r²SCAN": 3.74}, "distance_between_the_minima_u½Å": {"HSE06": 1.62, "DD-r²SCAN": 1.66, "HISS": 1.63, "r²SCAN": 1.51}, "longest_move_of_an_atom_Å": {"HSE06": 0.11, "DD-r²SCAN": 0.13, "HISS": 0.12, "r²SCAN": 0.11}, "part_of_each_relaxation_energy_from_ions_beyond_the_cell_eV": 0.29, "states": [{"charge": 2, "net_spin_μB": 0, "structure_in_HSE06": "One Ta lies on a 7-fold site of Hf, with 7 O at 1.93 to 2.25 Å. One H lies between the sites, with 1 O at 0.97 Å. Those two atoms are 2.77 Å apart.", "relaxation_energy_eV": {"HSE06": 0.94, "DD-r²SCAN": 1.0, "HISS": 1.05, "r²SCAN": 0.82}, "phonon_energy_meV": {"HSE06": 47, "DD-r²SCAN": 47, "HISS": 50, "r²SCAN": 45}, "Huang_Rhys_factor": {"HSE06": 18.0, "DD-r²SCAN": 18.0, "HISS": 19.0, "r²SCAN": 15.0}}, {"charge": 1, "net_spin_μB": 1, "structure_in_HSE06": "One Ta lies on a 7-fold site of Hf, with 7 O at 2.01 to 2.31 Å. One H lies between the sites, with 1 O at 0.97 Å. Those two atoms are 2.74 Å apart.", "relaxation_is_a_rough_one_from_an_extended_curve_in": "r²SCAN", "relaxation_energy_eV": {"HSE06": 0.86, "DD-r²SCAN": 0.93, "HISS": 1.01, "r²SCAN": 0.69}, "phonon_energy_meV": {"HSE06": 44, "DD-r²SCAN": 45, "HISS": 48, "r²SCAN": 41}, "Huang_Rhys_factor": {"HSE06": 16.0, "DD-r²SCAN": 18.0, "HISS": 18.0, "r²SCAN": 13.0}}], "electron_capture": {"reaction": "Ta_Hf–H_i(+2) + e⁻ → Ta_Hf–H_i(+1)", "centre": "attractive", "energy_released_eV": {"HSE06": 1.15, "DD-r²SCAN": 1.54, "HISS": 1.52, "r²SCAN": 0.72}, "barrier_rests_on_an_extended_curve_in": "HSE06, DD-r²SCAN, HISS and r²SCAN", "barrier_on_the_curves_eV": {"HSE06": 0.03, "HISS": 0.08, "r²SCAN": 0.0}, "Marcus's_barrier_eV": {"HSE06": 0.02, "DD-r²SCAN": 0.09, "HISS": 0.06, "r²SCAN": 0.0}, "emitted_light_eV": {"HSE06": 0.3, "DD-r²SCAN": 0.61, "HISS": 0.52}, "absorbed_light_that_frees_the_carrier_eV": {"HSE06": 2.1, "DD-r²SCAN": 2.54, "HISS": 2.57, "r²SCAN": 1.55}, "doubts_on_the_cross_section": "A value over 2.4e-14 cm² passes what s-wave scattering allows at 300 K, so it only shows that the capture is very fast.", "direct_multiphonon_cross_section_at_300_K_cm²": {"HSE06": 7.4e-14, "DD-r²SCAN": 1.1e-14, "HISS": 2.6e-14, "r²SCAN": 1.3e-13}, "its_range_among_the_hybrids_in_decades": 0.8, "in_HSE06": {"coupling_eV_per_u½Å": 0.031, "coupling_taken_at": "Ta_Hf–H_i(+1)", "Sommerfeld_factor_at_300_K": 18.0, "coefficient_at_300_K_cm³_per_s": 6.5e-07, "cross_section_cm²": {"150 K": 1.4e-13, "450 K": 5.4e-14}, "its_activation_energy_near_300_K_eV": -0.02}}, "hole_capture": {"reaction": "Ta_Hf–H_i(+1) + h⁺ → Ta_Hf–H_i(+2)", "centre": "repulsive", "energy_released_eV": {"HSE06": 4.46, "DD-r²SCAN": 4.79, "HISS": 4.97, "r²SCAN": 3.74}, "barrier_on_the_curves_eV": {"HSE06": "over 2.5", "DD-r²SCAN": "over 2.5", "HISS": "over 2.5", "r²SCAN": "over 2.5"}, "Marcus's_barrier_eV": {"HSE06": "over 2.5", "DD-r²SCAN": "over 2.5", "HISS": "over 2.5", "r²SCAN": "over 2.5"}, "emitted_light_eV": {"HSE06": 3.52, "DD-r²SCAN": 3.8, "HISS": 3.92, "r²SCAN": 2.92}, "its_width_at_0_K_eV": {"HSE06": 0.55, "DD-r²SCAN": 0.56, "HISS": 0.58, "r²SCAN": 0.52}, "absorbed_light_that_frees_the_carrier_eV": {"HSE06": 5.32, "DD-r²SCAN": 5.72, "HISS": 5.98}, "doubts_on_the_cross_section": "In HSE06 the capture releases over three times its relaxation energy, where one vibration gives far too little, and other routes usually take over. The coupling along the line is very weak, as it is where symmetry forbids it, so other vibrations, or a band just past the edge, may carry the capture.", "direct_multiphonon_cross_section_at_300_K_cm²": {"HSE06": "under 1e-24", "DD-r²SCAN": "under 1e-24", "HISS": "under 1e-24", "r²SCAN": "under 1e-24"}, "in_HSE06": {"coupling_eV_per_u½Å": 0.0033, "coupling_taken_at": "Ta_Hf–H_i(+2)", "Sommerfeld_factor_at_300_K": 0.016}}, "agreement_between_methods": {"the_level_lies": {"in the gap's upper half": "HSE06, DD-r²SCAN, HISS and r²SCAN"}, "the_lower_barrier_on_the_curves_is": {"the electron's": "HSE06, DD-r²SCAN, HISS and r²SCAN"}, "the_electron's_capture_is": {"inverted": "HSE06, DD-r²SCAN, HISS and r²SCAN"}, "the_hole's_capture_is": {"inverted": "HSE06, DD-r²SCAN, HISS and r²SCAN"}, "range_of_λ_among_the_hybrids_as_percent_of_its_mean": 13}, "atoms_in_HSE06": {"orbital_that_takes_the_carrier": "By Löwdin's projections at x = 0.5 and one k-point, which can make like atoms differ, it has 67% on Ta1 (mostly d), and 2% on the half of the atoms that is furthest from the defect.", "bonds_and_near_distances_that_change_most_Å_from_+2_to_+1": ["Zr4–O2 2.276 → 2.143", "O2–Ta1 1.929 → 2.050", "Zr2–O7 2.372 → 2.260", "O2–Hf1 2.257 → 2.172", "O7–Ta1 2.046 → 2.130", "Zr3–O8 2.295 → 2.228"], "columns": "atom | place at x = 0, in Å from the defect's middle | move to x = 1, in Å | moments at x = 0 and 1, in μB | Bader charges likewise", "nearest_atoms": ["H1 | -1.36 0.20 -0.16 | 0.05 0.02 0.01 | 0.00 0.01 | 0.59 0.59", "Ta1 | 1.36 -0.20 0.16 | 0.01 0.00 0.03 | 0.00 0.70 | 3.11 2.69", "O1 | -2.09 0.77 -0.47 | 0.01 -0.02 0.02 | 0.00 0.00 | -1.33 -1.33", "O2 | 0.47 1.38 -0.48 | -0.03 0.09 -0.06 | 0.00 0.03 | -1.32 -1.36", "O3 | -0.28 -1.13 -1.07 | -0.01 -0.04 -0.02 | 0.00 0.01 | -1.38 -1.39", "O4 | 2.28 -1.50 -1.07 | 0.05 -0.02 -0.01 | 0.00 0.01 | -1.34 -1.37", "O5 | 1.83 0.77 1.88 | 0.01 -0.01 0.03 | 0.00 0.00 | -1.33 -1.35", "O6 | 3.03 0.77 -0.51 | 0.00 0.07 -0.09 | 0.00 0.02 | -1.35 -1.36", "O7 | 0.02 -1.15 1.37 | -0.09 -0.01 0.06 | 0.00 0.03 | -1.36 -1.38", "O8 | 2.58 -1.54 1.39 | -0.02 -0.06 0.05 | 0.00 0.03 | -1.37 -1.38", "Zr1 | -1.63 -0.27 -2.50 | 0.01 -0.01 0.01 | 0.00 0.01 | 2.73 2.72", "Hf1 | -1.27 2.63 0.23 | 0.03 0.00 -0.02 | 0.00 0.01 | 2.78 2.77", "O9 | -2.89 -1.53 -1.12 | -0.01 -0.01 0.00 | 0.00 0.00 | -1.39 -1.39", "O10 | -0.79 1.50 1.98 | 0.01 0.01 0.00 | 0.00 0.00 | -1.36 -1.36", "Zr2 | -1.66 -0.18 2.74 | 0.01 -0.02 -0.02 | 0.00 0.01 | 2.75 2.74", "Zr3 | 1.00 -2.57 2.69 | -0.02 0.01 -0.01 | 0.00 0.01 | 2.75 2.74", "Zr4 | 1.02 2.48 -2.40 | -0.01 -0.03 0.04 | 0.00 0.02 | 2.75 2.74"]}, "curves_in_HSE06": {"columns": "x | Q in u½Å | the cell's energy in eV above its own minimum, of Ta_Hf–H_i(+2) | of Ta_Hf–H_i(+1). Brackets mark a point that the curve leaves out, as one charge's electrons are changing their state there or before it, and a dash one that wasn't obtained.", "points": ["-1.85 | -3.00 | 2.617 | –", "-1.38 | -2.24 | 1.413 | –", "-0.92 | -1.49 | 0.610 | –", "-0.46 | -0.74 | 0.145 | (1.038)", "0.00 | 0.00 | 0.000 | 0.573", "0.25 | 0.40 | 0.042 | 0.334", "0.50 | 0.81 | 0.167 | 0.151", "0.75 | 1.21 | 0.373 | 0.038", "1.00 | 1.62 | 0.658 | 0.000", "1.48 | 2.39 | 1.421 | 0.145", "1.97 | 3.19 | 2.506 | 0.605", "2.47 | 4.00 | 3.915 | 1.406", "2.99 | 4.84 | 5.714 | 2.609"]}, "host_crystal": {"primitive_cell_Å": ["0.0000 5.0511 0.0000", "-0.0077 0.0000 5.0781", "5.2654 0.0000 -0.0080"], "supercell_matrix": [[-2, 1, -1], [1, -2, -1], [-1, -2, 1]], "nearest_image_Å": 12.5, "means_over_directions_in_r²SCAN": {"optical_permittivity": 4.88, "static_permittivity": 23.6, "mean_longitudinal_optical_phonon_meV": 83}, "masses_of_one_band_and_valley_in_HSE06": {"electron": {"density_of_states": 1.8, "harmonic_mean": 1.8}, "hole": {"density_of_states": 2.5, "harmonic_mean": 1.7}}}, "notes_on_the_results": {"notes_with_values_in_HSE06_unless_they_name_another_method": ["Ta_Hf–H_i(+1) is never the lowest charge (a negative U), by at least 0.68 eV: +2 and 0 are equal at 3.78 eV from the valence band's edge.", "In the search for starts this pair at +2 lay above its separated parts at every Fermi level, so there it isn't bound, and would last only while they can't move."]}, "run_times": ["HSE06 relaxation and search for lower electronic states in our DFT code, 3 runs (145 atoms): 29 to 39 s each on one H100.", "HSE06 in our DFT code: both charges' relaxations, the points of both curves, and the searches for lower electronic states (145 atoms): 253 s on one H100.", "HSE06 relaxation of the perfect supercell, and band edges in the primitive cell, in our DFT code (144 atoms): 24 s on one H200.", "HSE06 electron–phonon couplings with the band edges in our DFT code (145 atoms): 177 s on one H100.", "DD-r²SCAN in our DFT code: both charges' relaxations, the points of both curves, and the searches for lower electronic states (145 atoms): 357 s on one H100.", "DD-r²SCAN relaxation of the perfect supercell, and band edges in the primitive cell, in our DFT code (144 atoms): 24 s on one H200.", "HISS in our DFT code: both charges' relaxations, the points of both curves, and the searches for lower electronic states (145 atoms): 387 s on one H100.", "HISS relaxation of the perfect supercell, and band edges in the primitive cell, in our DFT code (144 atoms): 34 s on one H200.", "r²SCAN in our DFT code: both charges' relaxations, the points of both curves, and the searches for lower electronic states (145 atoms): 906 s on 32 vCPUs (AMD EPYC 9755).", "r²SCAN relaxation of the perfect supercell, and band edges in the primitive cell, in our DFT code (144 atoms): 17 s on 32 vCPUs (AMD EPYC)."]}